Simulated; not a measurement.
{"material": "amorphous Bi₆₁Zr₃₁Ba₈ oxide", "nominal_atomic_percent": {"Ba": 3.06, "Bi": 23.33, "O": 61.76, "Zr": 11.85}, "how_its_cells_were_made": "The learned potential PET-MAD-S 1.6 cooled 6 melts of about 101 atoms (starting temperature 4000 to 4400 K) at 87 to 96 K/ps, with its pressure corrected to DFT's, to 45% of their starting temperature, and then to 300 K in a few ps. VASP, in r²SCAN+rVV10 without spin, then relaxed each glass's atoms and volume at 0 K. Springs kept the hot anions from pairing. So fast a quench leaves more disorder than a real glass has, and the composition may really crystallise or unmix.", "cell": "Number 5 of 6. One cell's values scatter about the glass's.", "atoms_in_the_cell": {"Ba": 3, "Bi": 24, "O": 63, "Zr": 12}, "structure": {"method": "A learned potential's quench, last relaxed in r²SCAN+rVV10 by our DFT code.", "cubic_cell_side_angstrom": 12.009, "positions_angstrom": {"Ba": [[9.26, 2.39, 11.78], [0.14, 3.81, 7.27], [2.4, 10.42, 3.01]], "Bi": [[11.52, 8.28, 4.23], [0.67, 11.02, 6.3], [7.7, 7.44, 9.73], [1.45, 3.51, 0.64], [6.03, 1.92, 2.44], [0.06, 0.35, 0.52], [11.27, 4.8, 3.59], [8.39, 8.44, 2.44], [1.97, 7.32, 6.58], [10.95, 7.19, 7.96], [2.74, 3.76, 4.29], [5.67, 8.6, 7.21], [4.75, 11.19, 9.81], [5.03, 7.73, 3.51], [1.65, 9.92, 9.59], [10.64, 5.36, 11.92], [7.92, 4.85, 2.57], [4.38, 4.82, 8.61], [6.13, 10.93, 4.37], [8.84, 11.1, 10.76], [9.16, 10.04, 6.46], [4.23, 7.89, 10.89], [11.15, 8.74, 0.31], [6.72, 0.58, 7.58]], "O": [[1.46, 8.83, 4.99], [2.54, 5.9, 0.09], [7.61, 8.89, 8.24], [0.3, 5.28, 1.6], [9.46, 2.4, 7.48], [4.45, 2.46, 0.84], [0.53, 4.44, 10.97], [10.85, 10.73, 7.78], [3.68, 9.26, 9.28], [9.97, 5.38, 7.29], [0.72, 6.04, 8.44], [5.73, 9.6, 11.32], [12.0, 6.88, 6.1], [9.8, 4.13, 2.15], [11.53, 7.01, 10.96], [1.33, 0.24, 4.59], [9.54, 0.99, 3.98], [7.52, 3.18, 3.72], [8.13, 10.21, 4.1], [6.63, 7.28, 5.85], [7.01, 2.98, 0.87], [7.81, 4.11, 6.36], [9.49, 7.9, 6.24], [6.02, 9.34, 2.57], [8.07, 9.97, 1.04], [4.27, 1.49, 10.26], [9.97, 9.4, 10.62], [1.82, 1.65, 11.24], [8.85, 5.8, 4.22], [9.67, 4.43, 10.01], [1.93, 0.59, 1.61], [7.37, 1.03, 5.68], [1.07, 8.75, 7.9], [4.99, 4.32, 10.5], [10.19, 9.55, 2.53], [10.3, 0.55, 10.18], [6.3, 10.67, 6.6], [11.06, 10.17, 5.14], [4.64, 9.25, 4.87], [3.29, 11.04, 11.29], [4.56, 11.69, 1.88], [2.91, 11.82, 8.59], [7.63, 5.89, 8.3], [1.83, 8.23, 10.94], [0.41, 1.48, 8.57], [6.09, 0.4, 11.68], [7.28, 0.19, 2.28], [10.61, 3.19, 4.9], [8.5, 11.86, 8.2], [2.78, 3.41, 8.57], [3.22, 6.37, 9.35], [11.41, 0.01, 2.57], [5.68, 7.3, 9.39], [3.52, 8.08, 2.13], [0.69, 8.16, 2.24], [9.66, 11.99, 0.65], [9.71, 7.31, 0.96], [2.07, 4.78, 5.86], [11.64, 2.37, 0.82], [7.29, 2.76, 9.67], [0.81, 3.11, 3.57], [11.32, 0.82, 6.14], [2.77, 5.52, 3.21]], "Zr": [[8.72, 2.52, 5.35], [10.53, 0.71, 8.18], [8.3, 6.15, 6.15], [2.04, 6.72, 1.81], [9.32, 11.51, 2.61], [2.3, 1.62, 9.29], [11.68, 1.31, 4.16], [3.49, 0.73, 0.4], [6.16, 10.78, 0.9], [1.42, 6.25, 10.36], [5.76, 2.61, 11.12], [8.52, 3.99, 8.5]]}}, "density": {"method": "The volume that VASP's r²SCAN+rVV10 gave after the learned potential's quench.", "known_error": "It was 4% from the measured density (root mean square) in 45 oxide glasses and dense films.", "g_per_cm3": 7.22}, "thermal_conductivity": {"method": "Calculated by the harmonic theory of Allen and Feldman, in r²SCAN+rVV10 without spin, by our plane-wave PAW DFT code. That relaxed the cell's atoms again at its volume, to 0.003 eV/Å, and found its force constants by perturbation theory, at 500 eV and Γ. They were interpolated to 4×4×4 wavevectors, with the long-ranged forces of the Born charges. A mode's diffusivity sums its couplings to the others by the heat flux, and we gave that sum's delta function a Gaussian's standard deviation of 0.85 meV, which is four spacings of the lower half of the modes. The modes have Bose–Einstein statistics, and the structure is frozen at every temperature. Anharmonicity, the long free paths of sound waves, any electrons' heat and a film's interfaces are left out.", "known_error": "It usually reads low, and it failed its check on films. For about 55 bulk oxide glasses at room temperature, it gave a median 0.8 of the measured value, and 0.65 to 1.1 for eight in ten. About a quarter of those were measured as diffusivities, which we multiplied by our own heat capacities. For 19 oxide and nitride films the median was 0.8 too, but that range was 0.5 to 1.6, and it predicted the changes between one laboratory's films no better than assuming none. In–Zn and In–Ga–Zn oxides read 0.45 to 0.75, and no oxide of Hf or Zr could be checked. Other temperatures are nearly unchecked, and the cold values can be much lower still, as Si₃N₄'s was at 100 K.", "at_300_k_w_per_m_k": 0.535, "along_x_y_and_z_at_300_k_w_per_m_k": [0.509, 0.554, 0.541], "by_temperature_w_per_m_k": {"100 K": 0.283, "150 K": 0.381, "200 K": 0.452, "250 K": 0.501, "300 K": 0.535, "400 K": 0.575, "500 K": 0.597, "600 K": 0.61}}, "dielectric_response": {"method": "Perturbation theory in r²SCAN+rVV10 by our DFT code, on a shifted 2×2×2 mesh, with the ions' part from the harmonic modes at Γ. One soft mode can dominate that part in a cell.", "known_error": "These weren't themselves checked against measurements. In 356 oxide cells both constants were a median 2% above those of a method in VASP, whose static constant erred by about 25% against measured oxides. That one was 1.6 to 1.8 times too high for five of nine films with much La or Zr, and only 0.4 to 0.6 of the four highest measured constants, those of Nb₂O₅, SrTa₂O₆, LaLuO₃ and a bismuth borate.", "electronic_dielectric_constant": 4.7, "static_dielectric_constant": 26.2, "mean_born_charges_e": {"Ba": 2.82, "Bi": 3.71, "O": -2.53, "Zr": 5.17}}, "run_times": ["r²SCAN+rVV10 relaxation, perturbation theory with a field and Allen–Feldman sums in our DFT code (102 atoms): 940 s on 16 vCPUs (AMD EPYC)."]}